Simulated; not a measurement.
{"formula": "Mg2TiPd9", "space_group": "P4/mmm", "property": "Bader charges", "method": {"name": "r²SCAN, with Bader's analysis of the density", "program": "our DFT code", "known_error": "In our tests on over 100 crystals, our DFT code's and VASP's mean charges of an element differed by 0.01 e in the median, and by about 0.3 e at most, in perchlorates, where our DFT code's match a calculation with all the electrons."}, "notes": ["Sites are numbered by element in the order of the structure's list, and are given only where an element's atoms differ by 0.05 e or more.", "A Bader charge is not an oxidation state: in a salt it's usually smaller, and in an alloy it also counts how the atoms share the space.", "Our own script averages the atoms' charges, and gives any maximum of the density on a bond between two like atoms of a non-metal or metalloid to those atoms.", "Electrons between the atoms, as in an electride, count as an atom's unless the density has a maximum there."], "structure": {"cell": {"a": 3.912, "c": 11.804}, "sites": [["Mg", "2g", 0, 0, 0.334], ["Ti", "1a", 0, 0, 0], ["Pd", "1c", 0.5, 0.5, 0], ["Pd", "2e", 0, 0.5, 0.5], ["Pd", "2h", 0.5, 0.5, 0.3294], ["Pd", "4i", 0, 0.5, 0.1607]], "relaxed_in": "r²SCAN", "starting_structure": "a calculated one from the Alexandria database"}, "values": {"mean_charges_e": {"Mg": 1.61, "Ti": 1.6, "Pd": -0.54}, "charges_of_unlike_sites_e": {"Pd1": -0.45, "Pd2": -0.55, "Pd3": -0.59, "Pd4": -0.52}, "mean_basin_volumes_Å3": {"Mg": 5.4, "Ti": 9.5, "Pd": 17.8}}, "ground_state": {"method": "r²SCAN", "program": "our DFT code", "energy_above_hull_meV_per_atom": 9, "magnetic_order": "none"}, "run_times": {"this_property": ["Our DFT code, r²SCAN single point with Bader charges (12 atoms, 486 k-points): 28 s on 4 vCPUs (AMD EPYC)."]}}